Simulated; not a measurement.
{"formula": "Cs2I3O8(IO3)", "space_group": "P6_3", "property": "relaxed structure and formation energy", "method": {"name": "r²SCAN", "program": "our DFT code", "known_error": "On oxides and halides in our tests, it missed measured formation enthalpies by 0.07 eV per atom and volumes by 1% on average. Its competing phases and elements may have used any of our builds. Put on one zero, their energies agreed within 0.13 meV per atom in nine of ten, but about one magnetic run in fifty ended in another state."}, "notes": ["A learned potential took the relaxation's first steps, and DFT finished it. No distortion of lower symmetry was looked for, except any that an order of spins or orbitals brings, so the crystal may be unstable against one.", "The values with spin–orbit coupling rest on a further run, with no atom moved. All the others leave it out. In our tests on six compounds, our DFT code and VASP differed by 0.01 eV per atom on average in the coupling's effect on the formation energy.", "The hull is built from a list of measured and predicted phases of these elements, in the same method. Most of those were relaxed by a learned potential and then loosely by DFT, which in a few left the potential's cell as it was.", "A label such as Cs1 counts that element's sites, in the structure's order.", "The formation energy is relative to bcc Cs, solid I₂ and O₂ molecules.", "The gap in r²SCAN is typically 20 to 30% too narrow, by our tests."], "structure": {"cell": {"a": 7.311, "c": 13.874}, "sites": [["Cs", "2b", "1/3", "2/3", 0], ["Cs", "2b", "1/3", "2/3", 0.3722], ["I", "2a", 0, 0, 0.4262], ["I", "6c", 0.1407, 0.807, 0.6761], ["O", "2a", 0, 0, 0.1682], ["O", "2b", "1/3", "2/3", 0.6957], ["O", "6c", 0.0535, 0.6672, 0.1837], ["O", "6c", 0.0931, 0.8404, 0.8662], ["O", "6c", 0.1147, 0.7616, 0.5486]], "relaxed_in": "r²SCAN", "before_relaxation": {"source": "a calculated one from the Materials Project", "space_group": "P6_3", "cell": {"a": 7.286, "c": 13.79}, "sites": [["Cs", "2b", "1/3", "2/3", 0], ["Cs", "2b", "1/3", "2/3", 0.3722], ["I", "2a", 0, 0, 0.427], ["I", "6c", 0.1392, 0.8056, 0.6769], ["O", "2a", 0, 0, 0.1693], ["O", "2b", "1/3", "2/3", 0.6956], ["O", "6c", 0.0527, 0.667, 0.1844], ["O", "6c", 0.0919, 0.8392, 0.8662], ["O", "6c", 0.1138, 0.7621, 0.5485]]}}, "values": {"formation_energy_eV_per_atom": -0.71, "energy_above_hull_meV_per_atom": 0, "cohesive_energy_eV_per_atom": 2.92, "band_gap_eV": 3.41, "gap_is_direct": false, "least_direct_gap_eV": 3.43, "density_g_per_cm3": 4.91, "volume_Å3_per_atom": 18.89, "magnetic_order": "none", "formation_energy_with_spin_orbit_eV_per_atom": -0.695, "band_gap_with_spin_orbit_eV": 3.33, "least_direct_gap_with_spin_orbit_eV": 3.37, "dimensions_of_bonding": 3, "is_polar": true, "nearest_neighbours_Å": {"I–O": 1.79, "Cs–O": 3.18}, "neighbours": {"Cs1": "9 O (3 at 3.22, 3 at 3.27 and 3 at 3.28 Å)", "Cs2": "9 O (3 at 3.18, 3 at 3.32 and 3 at 3.45 Å) [3 more O at 3.93 Å]", "I1": "3 O at 1.82 Å [IO₃ trigonal pyramid]", "I2": "4 O (2 at 1.79 to 1.80 and 2 at 2.12 to 2.13 Å, the nearest two 102° apart)", "O1 and O2": "3 I at 2.12 to 2.13 Å", "O3, O4 and O5": "1 I at 1.79 to 1.82 Å and 2 Cs at 3.18 to 3.45 Å"}, "lowest_mixture_of_other_formulas": [{"formula": "CsIO3", "space_group": "Pmn2_1", "share_of_atoms": 0.588, "formation_energy_eV_per_atom": -1.02, "structure_is_from": "the Materials Project"}, {"formula": "I2O5", "space_group": "P2_1/c", "share_of_atoms": 0.412, "formation_energy_eV_per_atom": -0.221, "structure_is_from": "the Materials Project"}], "energy_above_that_mixture_meV_per_atom": -18}, "measured": ["Measured on Cs2I4O11 (P21/c): volume 19.29 Å³/atom (293 K, diffraction)."], "notes_on_the_results": {"notes": ["Through its 3 O, I1 shares no corner. Through its 4 O, I2 shares corners with 4 I (I–O–I 118 to 120°). That count leaves out Cs.", "Another structure of this formula, a measured one (COD 4331666) in space group P2_1/c, lies 4 meV per atom below the crystal, which counts as a tie, and its volume is about 3% larger.", "The relaxed crystal is itself among the listed phases, one from the Materials Project, and the Materials Project or the COD lists a sample in its space group.", "No moments survive from a start with parallel spins.", "The band gap is indirect, from K to M. At their nearest, the two edges' k-points lie 0.29 Å⁻¹ apart. The least direct gap lies at M."]}, "run_times": {"relaxation_and_ground_state": ["The learned potential PET-MAD, first guess at the structure, which DFT may not use (34 atoms): 14 s on 4 vCPUs (Intel Xeon).", "Our DFT code, r²SCAN single point (34 atoms, 32 k-points, spin-polarised): 93 s on 4 vCPUs (Intel Xeon Platinum 8488C).", "Our DFT code, r²SCAN single point (34 atoms, 75 k-points): 17 s on 16 vCPUs (Intel Xeon).", "Our DFT code, r²SCAN relaxation (34 atoms, 32 k-points, 8 steps): 51 s on 4 vCPUs (AMD EPYC).", "Our DFT code, r²SCAN single point with band energies, 2 runs (34 atoms, 32 k-points): 20 s (bands at 12 k-points) and 27 s (bands at 32 k-points) on 16 vCPUs (AMD EPYC).", "Our DFT code, r²SCAN single point (34 atoms, 18 k-points): 26 s on 4 vCPUs (AMD EPYC).", "Our DFT code, r²SCAN+SOC single point with band energies (34 atoms, 18 k-points, bands at 9 k-points): 47 s on 16 vCPUs (AMD EPYC).", "Together these used 42 vCPU-minutes."]}}